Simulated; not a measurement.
{"formula": "Sr4MgIn2", "space_group": "R-3m", "property": "electric field gradients and quadrupole couplings", "method": {"name": "r²SCAN", "program": "dft", "known_error": "In our tests on 74 crystals, 83 quadrupole couplings of various elements lay typically 10% from the measured ones, and within 25% four times in five, though small ones can be far off."}, "notes": ["The gradients are for atoms at rest. Vzz is the tensor's principal value of largest size. A coupling is the size of eQVzz/h, for the isotope's tabulated quadrupole moment Q (Stone, IAEA, INDC(NDS)-0833, 2021). A site's number counts its element's sites in the structure's order.", "Spin–orbit coupling is left out, which can move the gradients at and beside In. In our tests it moved some heavy elements' by next to nothing, and Bi's in Bi₂Se₃ by over half."], "caution": "Some of these results are doubtful; see the notes after them.", "structure": {"cell": {"a": 5.741, "c": 28.119}, "sites": [["Sr", "6c", 0, 0, 0.1271], ["Sr", "6c", 0, 0, 0.3784], ["Mg", "3a", 0, 0, 0], ["In", "6c", 0, 0, 0.2546]], "relaxed_in": "r²SCAN", "starting_structure": "a calculated one from the Alexandria database"}, "values": {"sites": {"Sr1": {"Vzz_1e21_V_per_m2": -2.83, "asymmetry": 0.0, "isotope": "87Sr", "quadrupole_coupling_size_MHz": 20.9, "highest_NQR_line_MHz": 3.48}, "Sr2": {"Vzz_1e21_V_per_m2": 2.11, "asymmetry": 0.0, "isotope": "87Sr", "quadrupole_coupling_size_MHz": 15.6, "highest_NQR_line_MHz": 2.6}, "Mg": {"Vzz_1e21_V_per_m2": -0.04, "asymmetry": 0.0, "isotope": "25Mg", "quadrupole_coupling_size_MHz": 0.198, "highest_NQR_line_MHz": 0.059}, "In": {"Vzz_1e21_V_per_m2": -1.45, "asymmetry": 0.0, "Vzz_axis": "along c (towards a neighbouring Sr)", "isotope": "115In", "quadrupole_coupling_size_MHz": 27.0, "highest_NQR_line_MHz": 4.51}}}, "ground_state": {"method": "r²SCAN", "program": "dft", "energy_above_hull_meV_per_atom": 50, "magnetic_order": "none"}, "notes_on_the_results": {"notes": ["By Löwdin's projections, In's p orbital along the axis of Vzz holds 0.94 electrons, and the two across it 0.91 each on average. These counts move charge from anions to cations, so they compare only between sites with like neighbours, and to about 0.03 electron. In our tests an imbalance of under 0.2 electron followed the gradient poorly.", "At Sr1, Sr2 and Mg, a coarser mesh of k-points may change the gradient by up to a quarter, or by 0.04 × 10²¹ V/m² where it is small."]}, "run_times": {"this_property": ["r²SCAN single point with electric field gradients, 2 runs (7 atoms): 8 s (1,372 k-points) and 9 s (864 k-points) on 16 vCPUs (AMD EPYC).", "r²SCAN single point (7 atoms, 392 k-points): 17 s on 4 vCPUs (AMD EPYC).", "Together these used 5.7 vCPU-minutes."]}}